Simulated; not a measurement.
{"series": "Ions by the loss of NHtBu from Mg(NHtBu)X, in the gas", "what_changes": "the ligand X", "about": "These values are gathered from the members' own records, and the series may have further members that aren't given here. A pair of members is compared in the methods that have both. The methods disagree on it if two put it in opposite orders, each by more than any stated margin, and it's otherwise too close to tell if one is within that margin. Signs are counted likewise. A percentage is null where the mean size is within the margin. Agreement between methods doesn't show that they're right.", "quantities": [{"quantity": "the threshold at 0 K of dissociative attachment, with the electron on what is lost, in eV", "methods_and_checks": ["A threshold is the least energy that an electron has to bring for the parts at rest, with no barrier or resonance calculated, and a negative one means that the step gives out energy. Single points in PySCF, in a triple-zeta basis with diffuse functions (quadruple zeta for CCSD(T)), on ωB97X-D3(BJ) structures, with a shared spin–orbit shift and, unless the value is vertical, zero-point energy. A member may never have been made. Each ion has the lowest form that any start reached. Other isomers weren't searched for, and may lie lower. Thresholds of attachment aren't checked against measurements."], "members": [{"member": "e⁻ + MgCp(NHtBu) → MgCp + NHtBu⁻ (X = Cp)", "ωB97M-V": 2.66, "PBE0-D3(BJ)": 2.5, "r²SCAN-D4": 2.43, "B2GP-PLYP-D3(BJ)": 2.59}, {"member": "e⁻ + MgCl(NHtBu) → MgCl + NHtBu⁻ (X = Cl)", "ωB97M-V": 2.61, "PBE0-D3(BJ)": 2.48, "r²SCAN-D4": 2.42, "B2GP-PLYP-D3(BJ)": 2.55, "CCSD(T)": 2.58}, {"member": "e⁻ + Mg(NH2)(NHtBu) → Mg(NH2) + NHtBu⁻ (X = NH2, amido)", "ωB97M-V": 2.67, "PBE0-D3(BJ)": 2.51, "r²SCAN-D4": 2.43, "B2GP-PLYP-D3(BJ)": 2.6, "CCSD(T)": 2.61}], "agreement": {"margin": 0.05, "all methods": {"on_each_member's_sign": {"agree": 3, "disagree": 0}, "on_each_pair's_order": {"agree": 0, "disagree": 0, "too_close_to_tell": 3}}, "PBE0-D3(BJ) against ωB97M-V": {"on_each_member's_sign": {"agree": 3, "disagree": 0}, "on_each_pair's_order": {"agree": 0, "disagree": 0, "too_close_to_tell": 3}, "mean_difference": -0.15, "mean_absolute_difference_as_percent_of_the_mean_size": 5.7, "mean_absolute_difference_in_changes_between_members_as_percent_of_their_mean_size": null}, "r²SCAN-D4 against ωB97M-V": {"on_each_member's_sign": {"agree": 3, "disagree": 0}, "on_each_pair's_order": {"agree": 0, "disagree": 0, "too_close_to_tell": 3}, "mean_difference": -0.22, "mean_absolute_difference_as_percent_of_the_mean_size": 8.3, "mean_absolute_difference_in_changes_between_members_as_percent_of_their_mean_size": null}, "B2GP-PLYP-D3(BJ) against ωB97M-V": {"on_each_member's_sign": {"agree": 3, "disagree": 0}, "on_each_pair's_order": {"agree": 0, "disagree": 0, "too_close_to_tell": 3}, "mean_difference": -0.0667, "mean_absolute_difference_as_percent_of_the_mean_size": 2.5, "mean_absolute_difference_in_changes_between_members_as_percent_of_their_mean_size": null}, "CCSD(T) against ωB97M-V": {"on_each_member's_sign": {"agree": 2, "disagree": 0}, "on_each_pair's_order": {"agree": 0, "disagree": 0, "too_close_to_tell": 1}, "mean_difference": -0.045, "mean_absolute_difference_as_percent_of_the_mean_size": 1.7, "mean_absolute_difference_in_changes_between_members_as_percent_of_their_mean_size": 50.0}}}, {"quantity": "the threshold at 0 K of dissociative ionisation, in eV", "methods_and_checks": ["A threshold is the least energy that an electron has to bring for the parts at rest, with no barrier or resonance calculated, and a negative one means that the step gives out energy. Single points in PySCF, in a triple-zeta basis with diffuse functions (quadruple zeta for CCSD(T)), on ωB97X-D3(BJ) structures, with a shared spin–orbit shift and, unless the value is vertical, zero-point energy. A member may never have been made. Each ion has the lowest form that any start reached. Other isomers weren't searched for, and may lie lower. The check that follows covers only the members that are marked as within it. On 16 measured thresholds of dissociative ionisation (of halomethanes, three hydrides and three carbonyls), ωB97M-V is off by a mean of 0.25 eV (2.1%), which passes the limit of 3% that was set beforehand, as do its trends."], "members": [{"member": "e⁻ + MgCp(NHtBu) → MgCp⁺ + NHtBu + 2 e⁻ (X = Cp)", "ωB97M-V": 9.83, "PBE0-D3(BJ)": 9.73, "r²SCAN-D4": 9.68, "B2GP-PLYP-D3(BJ)": 9.89}, {"member": "e⁻ + MgCl(NHtBu) → MgCl⁺ + NHtBu + 2 e⁻ (X = Cl)", "ωB97M-V": 10.97, "PBE0-D3(BJ)": 10.92, "r²SCAN-D4": 10.83, "B2GP-PLYP-D3(BJ)": 11.03, "CCSD(T)": 11.09}, {"member": "e⁻ + Mg(NH2)(NHtBu) → Mg(NH2)⁺ + NHtBu + 2 e⁻ (X = NH2, amido)", "ωB97M-V": 10.39, "PBE0-D3(BJ)": 10.32, "r²SCAN-D4": 10.25, "B2GP-PLYP-D3(BJ)": 10.44, "CCSD(T)": 10.5}], "agreement": {"margin": 0.05, "all methods": {"on_each_member's_sign": {"agree": 3, "disagree": 0}, "on_each_pair's_order": {"agree": 3, "disagree": 0}}, "PBE0-D3(BJ) against ωB97M-V": {"on_each_member's_sign": {"agree": 3, "disagree": 0}, "on_each_pair's_order": {"agree": 3, "disagree": 0}, "mean_difference": -0.0733, "mean_absolute_difference_as_percent_of_the_mean_size": 0.7, "mean_absolute_difference_in_changes_between_members_as_percent_of_their_mean_size": 4.4}, "r²SCAN-D4 against ωB97M-V": {"on_each_member's_sign": {"agree": 3, "disagree": 0}, "on_each_pair's_order": {"agree": 3, "disagree": 0}, "mean_difference": -0.143, "mean_absolute_difference_as_percent_of_the_mean_size": 1.4, "mean_absolute_difference_in_changes_between_members_as_percent_of_their_mean_size": 0.9}, "B2GP-PLYP-D3(BJ) against ωB97M-V": {"on_each_member's_sign": {"agree": 3, "disagree": 0}, "on_each_pair's_order": {"agree": 3, "disagree": 0}, "mean_difference": 0.0567, "mean_absolute_difference_as_percent_of_the_mean_size": 0.5, "mean_absolute_difference_in_changes_between_members_as_percent_of_their_mean_size": 0.9}, "CCSD(T) against ωB97M-V": {"on_each_member's_sign": {"agree": 2, "disagree": 0}, "on_each_pair's_order": {"agree": 1, "disagree": 0}, "mean_difference": 0.115, "mean_absolute_difference_as_percent_of_the_mean_size": 1.1, "mean_absolute_difference_in_changes_between_members_as_percent_of_their_mean_size": 1.7}}}, {"quantity": "the threshold at 0 K of dissociative attachment, with the electron on what remains, in eV", "methods_and_checks": ["A threshold is the least energy that an electron has to bring for the parts at rest, with no barrier or resonance calculated, and a negative one means that the step gives out energy. Single points in PySCF, in a triple-zeta basis with diffuse functions (quadruple zeta for CCSD(T)), on ωB97X-D3(BJ) structures, with a shared spin–orbit shift and, unless the value is vertical, zero-point energy. A member may never have been made. Each ion has the lowest form that any start reached. Other isomers weren't searched for, and may lie lower. Thresholds of attachment aren't checked against measurements."], "members": [{"member": "e⁻ + MgCp(NHtBu) → MgCp⁻ + NHtBu (X = Cp)", "ωB97M-V": 2.35, "PBE0-D3(BJ)": 2.21, "r²SCAN-D4": 2.32, "B2GP-PLYP-D3(BJ)": 2.38}, {"member": "e⁻ + MgCl(NHtBu) → MgCl⁻ + NHtBu (X = Cl)", "ωB97M-V": 1.73, "PBE0-D3(BJ)": 1.58, "r²SCAN-D4": 1.66, "B2GP-PLYP-D3(BJ)": 1.8, "CCSD(T)": 1.81}, {"member": "e⁻ + Mg(NH2)(NHtBu) → Mg(NH2)⁻ + NHtBu (X = NH2, amido)", "ωB97M-V": 2.32, "PBE0-D3(BJ)": 2.13, "r²SCAN-D4": 2.15, "B2GP-PLYP-D3(BJ)": 2.37, "CCSD(T)": 2.33}], "agreement": {"margin": 0.05, "all methods": {"on_each_member's_sign": {"agree": 3, "disagree": 0}, "on_each_pair's_order": {"agree": 2, "disagree": 0, "too_close_to_tell": 1}}, "PBE0-D3(BJ) against ωB97M-V": {"on_each_member's_sign": {"agree": 3, "disagree": 0}, "on_each_pair's_order": {"agree": 2, "disagree": 0, "too_close_to_tell": 1}, "mean_difference": -0.16, "mean_absolute_difference_as_percent_of_the_mean_size": 7.5, "mean_absolute_difference_in_changes_between_members_as_percent_of_their_mean_size": 8.1}, "r²SCAN-D4 against ωB97M-V": {"on_each_member's_sign": {"agree": 3, "disagree": 0}, "on_each_pair's_order": {"agree": 2, "disagree": 0, "too_close_to_tell": 1}, "mean_difference": -0.09, "mean_absolute_difference_as_percent_of_the_mean_size": 4.2, "mean_absolute_difference_in_changes_between_members_as_percent_of_their_mean_size": 22.6}, "B2GP-PLYP-D3(BJ) against ωB97M-V": {"on_each_member's_sign": {"agree": 3, "disagree": 0}, "on_each_pair's_order": {"agree": 2, "disagree": 0, "too_close_to_tell": 1}, "mean_difference": 0.05, "mean_absolute_difference_as_percent_of_the_mean_size": 2.3, "mean_absolute_difference_in_changes_between_members_as_percent_of_their_mean_size": 6.5}, "CCSD(T) against ωB97M-V": {"on_each_member's_sign": {"agree": 2, "disagree": 0}, "on_each_pair's_order": {"agree": 1, "disagree": 0}, "mean_difference": 0.045, "mean_absolute_difference_as_percent_of_the_mean_size": 2.2, "mean_absolute_difference_in_changes_between_members_as_percent_of_their_mean_size": 11.9}}}]}